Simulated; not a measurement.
{"formula": "Ta2O5", "space_group": "C2/c", "property": "point defect", "of": {"defect": "S on O's site", "site": ["O", "8f", 0.1103, 0.4452, 0.975]}, "method": {"name": "DD-RSH-CAM supercell at one k-point, with the atoms relaxed from where r²SCAN left them after a search in PBEsol, and corrected for its size, with r²SCAN's changes of energy in a larger supercell of 168 atoms", "program": "VASP 6.6.1, with our DFT code for the band gap and the permittivities, and pydefect 0.10.1 for the correction", "known_error": "This sort of defect wasn't checked systematically, but donors' levels deeper than 0.1 eV were 0.4 eV from measured ones on average, and anion vacancies' 0.2 eV; those tests had no larger supercell and no relaxation in the hybrid."}, "notes": ["VASP then relaxed the perfect cell and six of the defect's structures in DD-RSH-CAM, on the same lattice. The perfect cell's atoms moved by up to 0.07 Å, which gained 0.40 eV, and the defect's structures were given the same moves beforehand. The valence-band top is the perfect cell's highest level, moved by r²SCAN's step from its k-point to the true top. The gap of 5.71 eV is DD-RSH-CAM's by our DFT code on r²SCAN's structure, plus the 0.03 eV by which relaxing widened it at the cell's k-point. These values leave out spin–orbit coupling, which narrows the ground state's gap by 0.04 eV. DD-RSH-CAM's share of exact exchange falls from 100% at short range to 20% at long range, which is the inverse of the crystal's electronic permittivity, and is half way between at 0.3 Å. Where a band edge is made of d levels whose shell isn't full, DD-RSH-CAM's gap can be far too wide: by 1 to 3 eV in the monoxides from MnO to NiO (Liu et al., 2020, J. Phys.: Condens. Matter 32, 015502). In our tests it is 0.7 eV too wide in TiO₂, whose shell is empty, and in LiCoO₂, whose cobalt has no moment, it is 6.5 eV where HSE06 gives 4.2.", "No charge more positive than +4 was calculated, though it may reach one, so a level may be missing. An electron that might trap itself beside it wasn't sought. Only the nearest neighbours are listed, so longer bonds may be left out. An element's sites are numbered in the order in which the structure lists them.", "The remaining notes are on the crystal's structure and ground state.", "In a wide-gap oxide of Ti, V, Nb, Ta, Mo or W, the gap in r²SCAN is typically 0 to 15% below the measured edge of absorption, by our tests."], "structure": {"cell": {"a": 12.82, "b": 4.867, "c": 5.534, "beta": 103.83}, "sites": [["Ta", "8f", 0.1403, 0.2463, 0.2653], ["O", "4e", 0, 0.1032, 0.25], ["O", "8f", 0.1103, 0.4452, 0.975], ["O", "8f", 0.2049, 0.0707, 0.6276]], "relaxed_in": "r²SCAN", "starting_structure": "a calculated one from the Open Quantum Materials Database"}, "values": {"host_band_gap_eV": 5.71, "stable_charges": [4, 0, -1], "further_charges_may_be_stable": true, "transition_levels": [{"charges": "+4/0", "above_valence_band_eV": 3.37, "below_conduction_band_eV": 2.33}, {"charges": "0/-1", "above_valence_band_eV": 5.03, "below_conduction_band_eV": 0.68}]}, "ground_state": {"method": "r²SCAN", "program": "our DFT code", "energy_above_hull_meV_per_atom": 0, "magnetic_order": "none"}, "notes_on_the_results": {"notes": ["Charges from +4 to −2 were calculated, in a supercell of 70 atoms whose images lie 9.7 Å apart. There, at one mean-value k-point, away from Γ, VASP relaxed 119 defect structures with PBEsol, and then, with r²SCAN, the best at each charge that the defect held. A relaxation stops, often at its first step in the second functional, once it is predicted to gain under 4 meV more in the first or 8 meV in the second, and that gain is counted. One that runs out of steps may have up to 50 meV left. The size correction (after Kumagai and Oba) uses a static permittivity of 20 to 47 by axis. Each of three sites of O had its own search through the charges. The numbers here are for the site O2, on which the defect costs least in r²SCAN, to within 0.1 eV, in mid-gap.", "With r²SCAN, VASP also relaxed the states that are stable or nearly so in a larger supercell, of 168 atoms whose images lie 12.8 Å apart, and corrected them likewise. That changed their energies by +0.32 eV at +4, +0.28 eV at +3, +0.15 eV at +2, −0.01 eV at +1, −0.03 eV at 0 and −0.03 eV at −1. DD-RSH-CAM wasn't run in that cell, and its energies at those charges are given the same changes.", "As the Fermi level rises through the gap, the defect's charge goes from +4 to 0, then −1. (+4/0) lies 3.37 eV above the valence-band top and 2.33 eV below the conduction-band bottom. It takes more than one electron at once (negative U), and there the charge +3 lies 1.17 eV higher, +2 lies 0.26 eV higher and +1 lies 0.48 eV higher. (0/−1) lies 5.03 eV above the valence-band top and 0.68 eV below the conduction-band bottom.", "Counting from the valence-band top, the study from r²SCAN's energies, in HSE06's gap of 4.7 eV, has (+4/0) at 2.44 eV. That puts (+4/0) 2.26 eV below HSE06's conduction-band bottom.", "At a charge of 0, it has 2 Ta at 2.21 to 2.37 Å, where O had 2 Ta at 1.82 to 1.98 Å, and lies 0.6 Å off the site. At a charge of −1, with one unpaired electron and 55% of the atoms' spin on one Ta, it has 2 Ta at 2.25 to 2.30 Å, where O had 2 Ta at 1.82 to 1.98 Å, and lies 0.6 Å off the site. At a charge of +4, it has 2 O at 1.52 to 1.56 Å, where O had 2 Ta at 1.82 to 1.98 Å, and lies 1.5 Å off the site, and one Ta atom has moved 1.5 Å away from the defect's site.", "At a charge of +2 it can rearrange, but the best such structure that was found misses being stable by 0.26 eV where it comes nearest: it has 1 O at 1.64 Å, where O had 2 Ta at 1.82 to 1.98 Å, and lies 0.8 Å off the site.", "The defect's own relaxation in DD-RSH-CAM gained 0.15 eV at +4, 0.17 eV at +3, 0.10 eV at +2, 0.03 eV at +1, 0.02 eV at 0 and 0.08 eV at −1.", "The following capture's numbers are only for information, and aren't settled, since one of its two states isn't counted as stable. At a charge of 0 the defect can capture a hole from the valence-band top, which frees 2.89 eV. The atoms then move, by 2.8 amu^½ Å in mass-weighted distance, and give 1.13 eV to phonons, so the emission peaks at 1.77 eV. Of that relaxation, 0.35 eV is the correction for the cell's size, mostly for the ions' polarisation beyond it. The motion and its forces are only those within the cell. By the forces that set off that motion, the phonons' mean energy is 60 meV, and so the Huang–Rhys factor is 19. That makes the band 0.61 eV wide at half its height in the cold, and 0.67 eV at 300 K. The two states' parabolas cross 0.69 eV up, which is the classical barrier to capture without light. Any error in DD-RSH-CAM's gap passes into these energies. This capture is at the level (+1/0), 2.89 eV above the valence-band top and 2.81 eV below the conduction-band bottom. That isn't among the levels above, since the state at a charge of +1 misses being stable by 0.48 eV where it comes nearest. In that state, with one unpaired electron and 65% of the atoms' spin on one S, it has 2 Ta at 2.39 to 2.43 Å and 8 O at 2.72 to 2.90 Å, where O had 2 Ta at 1.82 to 1.98 Å and 4 O at 2.71 to 2.82 Å, and lies 0.7 Å off the site.", "The levels on the other sites are only for information, and are from r²SCAN's energies in the first supercell, counted from HSE06's valence-band top. On O1 it costs 0.15 eV more in mid-gap, and has (+4/+2) at 1.92 eV; (+2/0) at 2.08 eV. On O3 it costs 1.02 eV more in mid-gap, and has (+4/0) at 2.32 eV."]}, "run_times": {"this_property": ["Our DFT code, r²SCAN DFPT permittivity and Born charges with their ground state (14 atoms, 60 k-points, 60-point k-mesh for the density and further k-points of its own for the field's response): 9 s on 16 vCPUs (Intel Xeon).", "Our DFT code, RPA@r²SCAN dielectric matrix at one q-point with its ground state (14 atoms, 6 k-points, 699 empty bands, 150 eV screening cutoff): 12 s on 16 vCPUs (AMD EPYC).", "Our DFT code, DD-RSH-CAM single point (14 atoms, 36 k-points): 28 s on 16 vCPUs (AMD EPYC).", "Our DFT code, DD-RSH-CAM's screened stand-in single point with band energies (14 atoms, 36 k-points, bands at 7 k-points): 66 s on 16 vCPUs (AMD EPYC).", "Our DFT code, r²SCAN single point (14 atoms, 60 k-points): 4 s on 4 vCPUs (AMD EPYC).", "Our DFT code, HSE06 single point with band energies (14 atoms, 36 k-points, bands at 7 k-points): 61 s on 16 vCPUs (AMD EPYC).", "Our DFT code, r²SCAN single point with band energies (14 atoms, 120 k-points, bands at 4 k-points): 8 s on 4 vCPUs (AMD EPYC).", "Our DFT code, r²SCAN DFPT Γ-point phonons, permittivity and Born charges with their ground state (14 atoms, 60 k-points, 60-point k-mesh for the density and further k-points of its own for the field's response): 23 s on 16 vCPUs (AMD EPYC).", "pydefect, finite-size charge corrections, 143 runs: 1 to 3 s each on 4 vCPUs, summing to 5.2 min.", "Its runs, timed or not, include those on the perfect crystal, and the semilocal search for the defect's structures."]}}